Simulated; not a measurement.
{"formula": "RuAsTe", "space_group": "P2_1/c", "property": "quasiparticle band gap", "method": {"name": "G₀W₀ from r²SCAN with the DFT code's correction for the incomplete basis, without phonons or spin–orbit coupling, but for the values that name the coupling", "program": "The DFT code, with the basis correction from", "known_error": "In our tests on 13 compounds of Ru, Pd, Os, Ir or Pt, G₀W₀ from r²SCAN with the basis correction and the self-energy's diagonal alone missed 8 measured band gaps by 0.1 eV on average (by 13% in the median) and by 0.3 at worst, and was too wide in 5 and too narrow in 3. It lay from 0.12 eV below to 0.54 eV above the 5 measured optical gaps, which excitons can lower, and differed from them by 10% in the median. Spin–orbit coupling was included in those tests."}, "notes": ["For the gap with spin–orbit coupling, each band edge is moved as the coupling moves it in r²SCAN.", "Coordinates of k are in the reciprocal axes of the conventional cell."], "values": {"band_gap_eV": 1.28, "gap_type": "indirect", "valence_top_at": "zone-boundary point k = (0.5, 0, 0)", "conduction_bottom_at": "zone-boundary point k = (0.5, 0.5, −0.5)", "least_direct_gap_eV": 1.57, "least_direct_gap_at": "zone-boundary point k = (0.5, 0, 0)", "numerical_error_eV": 0.25, "quasiparticle_weight_at_valence_top": 0.76, "quasiparticle_weight_at_conduction_bottom": 0.75, "gap_between_the_same_states_in_r²SCAN_eV": 1.08, "gap_between_the_same_states_with_bare_exchange_eV": 6.5, "band_gap_with_spin_orbit_eV": 1.24, "least_direct_gap_with_spin_orbit_eV": 1.53}, "structure": {"cell": {"a": 6.396, "b": 6.327, "c": 6.439, "beta": 113.39}, "sites": [["Ru", "4e", 0.215, 0.009, 0.2056], ["As", "4e", 0.1462, 0.1436, 0.8309], ["Te", "4e", 0.344, 0.6247, 0.134]], "relaxed_in": "r²SCAN", "starting_structure": "a calculated one from the Materials Project"}, "ground_state": {"method": "r²SCAN", "program": "dft", "energy_above_hull_meV_per_atom": 0, "band_gap_eV": 1.08, "band_gap_with_spin_orbit_eV": 1.04, "magnetic_order": "none"}, "notes_on_the_results": {"notes": ["On 32 k-points, with the screening and the empty bands cut off at 100 eV, G₀W₀'s gap is an unconverged 1.48 eV between the final edge states. Extrapolating the mesh, from 16 and 32 points, changes that by −0.02 eV. The DFT code's own correction for the incomplete basis, taken from two further runs on that finer mesh, one without it and one with it and with the program's own choice of bands and screening cutoff, changes it by −0.19 eV. The numerical error is about ±0.25 eV, mostly from the basis. The basis's share of that error isn't measured for this crystal, but is taken as 40% of the correction, and at least 0.25 eV.", "The compact d levels of Ru converge very slowly with the basis in GW, so where they form a band edge, the gap rests on the DFT code's correction for that basis, and may be off by a few tenths of an eV. Its accuracy isn't established for Ru, where the error may be larger.", "As is usual, this G₀W₀ takes only the self-energy's diagonal, and linearises the quasiparticle equation. The weights Z are from the runs without the basis correction.", "The DFT code gives the quasiparticle levels and their correction for the basis, and our own scripts extrapolate them in k-points and interpolate them onto a denser mesh of k-points."]}, "run_times": {"this_property": ["G₀W₀@r²SCAN quasiparticle energies with their ground state (12 atoms, 16 k-points, 637 bands, 100 eV screening cutoff): 60 s on 4 vCPUs (Intel Xeon).", "G₀W₀@r²SCAN quasiparticle energies with their ground state (12 atoms, 32 k-points, 637 bands, 100 eV screening cutoff): 31 s on 16 vCPUs (Intel Xeon).", "r²SCAN single point with band energies (12 atoms, 40 k-points, bands at 8 k-points): 7 s on 4 vCPUs (AMD EPYC).", "G₀W₀@r²SCAN quasiparticle energies without the basis correction, with their ground state (12 atoms, 32 k-points, 637 bands, 100 eV screening cutoff): 4.2 min on 4 vCPUs (Intel Xeon).", "G₀W₀@r²SCAN quasiparticle energies with the basis correction, with their ground state (12 atoms, 32 k-points, 433 bands, 101 eV screening cutoff): 4.1 min on 4 vCPUs (Intel Xeon).", "r²SCAN+SOC single point with band energies (12 atoms, 40 k-points, with a search for the band edges over many further k-points): 15 s on 16 vCPUs (Intel Xeon 6975P-C).", "Together these used 50 vCPU-minutes."]}}